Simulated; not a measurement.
{"formula": "RbGd(SO4)2·H2O", "space_group": "P2_1/c", "property": "electric field gradients and quadrupole couplings", "method": {"name": "r²SCAN", "program": "dft", "known_error": "In our tests on 74 crystals, none a known magnet or with a U, 83 quadrupole couplings lay typically 10% from the measured ones, but small ones can be far off, and in four salts with nearly degenerate d orbitals Fe's Mössbauer splittings were mostly 1.6 to 3 times too large."}, "notes": ["The gradients are for atoms at rest. Vzz is the tensor's principal value of largest size. A coupling is the size of eQVzz/h, for the isotope's tabulated quadrupole moment Q (Stone, IAEA, INDC(NDS)-0833, 2021). A site's number counts its element's sites in the structure's order.", "Spin–orbit coupling is left out, which can move the gradients at and beside Gd. In our tests it moved some heavy elements' by next to nothing, and Bi's in Bi₂Se₃ by over half.", "The gradient at Gd is less sure than the known error says: in our tests on three metals, Gd's was 0.4 to 1.6 times the measured one.", "The gradients are those of the magnetic state, whose order, uneven filling of the orbitals or slight distortion can give a site a gradient or an asymmetry that the structure's symmetry forbids. Where it makes a site's atoms differ, the largest is given. An NQR line leaves out the hyperfine field of that order, which would split it.", "Our tests had no ²H. Where water or a CH₃, NH₃ or NH₄ group turns, a measured coupling is an average, and can be far smaller.", "The remaining notes are on the crystal's structure and ground state.", "The gap in r²SCAN is typically 20 to 30% too narrow, by our tests.", "r²SCAN can choose the wrong magnetic order, or give one to a crystal that really has none."], "caution": "Some of these results are doubtful; see the notes after them.", "structure": {"cell": {"a": 10.299, "b": 8.336, "c": 10.473, "beta": 119.42}, "sites": [["Rb", "4e", 0.2073, 0.1591, 0.1797], ["Gd", "4e", 0.255, 0.64, 0.039], ["H", "4e", 0.4434, 0.5598, 0.638], ["H", "4e", 0.3278, 0.5178, 0.4792], ["S", "4e", 0.057, 0.6357, 0.184], ["S", "4e", 0.4944, 0.2058, 0.5977], ["O", "4e", 0.069, 0.7398, 0.5877], ["O", "4e", 0.0857, 0.707, 0.324], ["O", "4e", 0.0957, 0.0677, 0.3883], ["O", "4e", 0.1678, 0.5112, 0.2041], ["O", "4e", 0.342, 0.5834, 0.5619], ["O", "4e", 0.3784, 0.6202, 0.9016], ["O", "4e", 0.4048, 0.0901, 0.6302], ["O", "4e", 0.4027, 0.2119, 0.9593], ["O", "4e", 0.4447, 0.677, 0.2795]], "relaxed_in": "r²SCAN", "starting_structure": "a measured one from the Crystallography Open Database"}, "values": {"sites": {"Rb": {"Vzz_1e21_V_per_m2": 2.32, "asymmetry": 0.51, "Vzz_axis": "at 87° to its shortest bond (to O)", "isotope": "87Rb", "quadrupole_coupling_size_MHz": 7.5, "highest_NQR_line_MHz": 3.91}, "Gd": {"Vzz_1e21_V_per_m2": -4.08, "asymmetry": 0.88, "isotope": "155Gd", "quadrupole_coupling_size_MHz": 125, "highest_NQR_line_MHz": 70.4}, "H1": {"Vzz_1e21_V_per_m2": 3.79, "asymmetry": 0.13, "isotope": "2H", "quadrupole_coupling_size_MHz": 0.262, "highest_NQR_line_MHz": 0.205}, "H2": {"Vzz_1e21_V_per_m2": 3.87, "asymmetry": 0.1, "isotope": "2H", "quadrupole_coupling_size_MHz": 0.267, "highest_NQR_line_MHz": 0.207}, "S1": {"Vzz_1e21_V_per_m2": -0.76, "asymmetry": 0.33, "isotope": "33S", "quadrupole_coupling_size_MHz": 1.27, "highest_NQR_line_MHz": 0.646}, "S2": {"Vzz_1e21_V_per_m2": -2.07, "asymmetry": 0.28, "isotope": "33S", "quadrupole_coupling_size_MHz": 3.48, "highest_NQR_line_MHz": 1.76}, "O1": {"Vzz_1e21_V_per_m2": 12.9, "asymmetry": 0.08, "isotope": "17O", "quadrupole_coupling_size_MHz": 8.0, "highest_NQR_line_MHz": 2.4}, "O2": {"Vzz_1e21_V_per_m2": 13.7, "asymmetry": 0.01, "isotope": "17O", "quadrupole_coupling_size_MHz": 8.49, "highest_NQR_line_MHz": 2.55}, "O3": {"Vzz_1e21_V_per_m2": 13.8, "asymmetry": 0.03, "isotope": "17O", "quadrupole_coupling_size_MHz": 8.55, "highest_NQR_line_MHz": 2.56}, "O4": {"Vzz_1e21_V_per_m2": 12.8, "asymmetry": 0.16, "isotope": "17O", "quadrupole_coupling_size_MHz": 7.92, "highest_NQR_line_MHz": 2.37}, "O5": {"Vzz_1e21_V_per_m2": -14.4, "asymmetry": 0.73, "isotope": "17O", "quadrupole_coupling_size_MHz": 8.94, "highest_NQR_line_MHz": 2.47}, "O6": {"Vzz_1e21_V_per_m2": 13.9, "asymmetry": 0.12, "isotope": "17O", "quadrupole_coupling_size_MHz": 8.59, "highest_NQR_line_MHz": 2.57}, "O7": {"Vzz_1e21_V_per_m2": 13.7, "asymmetry": 0.04, "isotope": "17O", "quadrupole_coupling_size_MHz": 8.48, "highest_NQR_line_MHz": 2.54}, "O8": {"Vzz_1e21_V_per_m2": 12.9, "asymmetry": 0.08, "isotope": "17O", "quadrupole_coupling_size_MHz": 8.01, "highest_NQR_line_MHz": 2.4}, "O9": {"Vzz_1e21_V_per_m2": 13.5, "asymmetry": 0.09, "isotope": "17O", "quadrupole_coupling_size_MHz": 8.38, "highest_NQR_line_MHz": 2.51}}}, "ground_state": {"method": "r²SCAN", "program": "dft", "energy_above_hull_meV_per_atom": 0, "magnetic_order": "ferromagnetic", "kind_of_order_is_decided_in_this_method": false}, "notes_on_the_results": {"notes": ["Where the asymmetry is near 1, Vzz's sign and axis say little.", "The remaining notes are on the crystal's structure and ground state.", "The magnetic order is undecided, since the lowest states are too close to rank with confidence."]}, "run_times": {"this_property": ["r²SCAN single point with electric field gradients (60 atoms, 60 k-points, spin-polarised): 5.4 min on 16 vCPUs (Intel Xeon)."]}}